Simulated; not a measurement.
{"formula": "Ag2MnTi2S6", "space_group": "P-31m", "property": "Bader charges", "method": {"name": "r²SCAN, with Bader's analysis of the density", "program": "our DFT code", "known_error": "In our tests on over 100 crystals, our DFT code's and VASP's mean charges of an element differed by 0.01 e in the median, and by about 0.3 e at most, in perchlorates, where our DFT code's match a calculation with all the electrons."}, "notes": ["A Bader charge is not an oxidation state: in a salt it's usually smaller, and in an alloy it also counts how the atoms share the space.", "Our own script averages the atoms' charges, and gives any maximum of the density on a bond between two like atoms of a non-metal or metalloid to those atoms.", "The remaining notes are on the crystal's structure and ground state.", "r²SCAN can choose the wrong magnetic order, or give one to a crystal that really has none."], "caution": "The crystal's structure or ground state is in some doubt; see the notes after the results.", "values": {"mean_charges_e": {"Ag": 0.54, "Mn": 1.3, "Ti": 1.86, "S": -1.01}, "mean_basin_volumes_Å3": {"Ag": 18.3, "Mn": 10.6, "Ti": 8.9, "S": 24.2}}, "structure": {"cell": {"a": 6.156, "c": 6.41}, "sites": [["Ag", "2c", "1/3", "2/3", 0], ["Mn", "1b", 0, 0, 0.5], ["Ti", "2d", "1/3", "2/3", 0.5], ["S", "6k", 0.3399, 0, 0.2846]], "relaxed_in": "r²SCAN", "starting_structure": "a calculated one from the Alexandria database"}, "ground_state": {"method": "r²SCAN", "program": "our DFT code", "energy_above_hull_meV_per_atom": 30, "magnetic_order": "antiferromagnetic"}, "notes_on_the_results": {"notes": ["The remaining notes are on the crystal's structure and ground state.", "The crystal's relaxation moved far from the starting structure.", "The crystal's relaxation began in space group C2/m with 11 atoms in the primitive cell, and ended within 0.03 Å of the higher symmetry of space group P-31m.", "Calculated moments can open a gap as narrow as this crystal's in one that is really a metal, as r²SCAN's do in TaSe₂, though a real gap may also be wider."]}, "run_times": {"this_property": ["Our DFT code, r²SCAN single point with Bader charges (22 atoms, 96 k-points, spin-polarised): 55 s on 16 vCPUs (AMD EPYC)."]}}